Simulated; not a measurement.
{"formula": "Y3O4Br", "space_group": "Cmcm", "property": "point defect", "of": {"defect": "Y vacancy", "site": ["Y", "8f", 0, 0.3141, 0.603]}, "method": {"name": "r²SCAN supercell at one k-point, searched from several starting structures in PBEsol, corrected for its size, and set against HSE06's band edges", "program": "VASP 6.6.1, with our DFT code for the band edges and the permittivity, and pydefect 0.10.1 for the correction"}, "notes": ["Only the nearest neighbours are listed, so longer bonds may be left out.", "The remaining notes are on the crystal's structure and ground state.", "The gap in r²SCAN is typically 20 to 30% too narrow, by our tests."], "caution": "Some of these results are doubtful; see the notes after them.", "structure": {"cell": {"a": 4.064, "b": 11.721, "c": 11.616}, "sites": [["Y", "4c", 0, 0.3819, 0.25], ["Y", "8f", 0, 0.3141, 0.603], ["O", "4c", 0, 0.5666, 0.25], ["O", "4c", 0, 0.809, 0.25], ["O", "8f", 0, 0.27, 0.0896], ["Br", "4a", 0, 0, 0]], "relaxed_in": "r²SCAN", "starting_structure": "a calculated one from the Materials Project"}, "values": {"stable_charges": null, "transition_levels": null, "formation_energy_with_fermi_level_at_valence_band_top_eV": null, "formation_energy_with_fermi_level_in_mid_gap_eV": null}, "ground_state": {"method": "r²SCAN", "program": "our DFT code", "energy_above_hull_meV_per_atom": 0, "magnetic_order": "none"}, "notes_on_the_results": {"notes": ["Charges from +3 to −3 were calculated, in a supercell of 80 atoms whose images lie 11.6 Å apart. There, at one mean-value k-point, away from Γ, VASP relaxed 58 defect structures with PBEsol, and then, with r²SCAN, the best at each charge that the defect held. A relaxation stops, often at its first step in the second functional, once it is predicted to gain under 4 meV more in the first or 8 meV in the second, and that gain is counted. One that runs out of steps may have up to 50 meV left. The size correction (after Kumagai and Oba) uses a static permittivity of 9.4 to 15.0 by axis. Of two sites it is on the one that is lowest at a charge of −3, by 0.89 eV in PBEsol. Its other charges were started only there, and on another site its levels may differ.", "The band edges are HSE06's, by our DFT code, 5.8 eV apart. Aligned by the mean electrostatic potential, HSE06's valence-band top lies 0.73 eV below r²SCAN's, and its conduction-band bottom 0.09 eV above r²SCAN's, whose gap is 4.95 eV with the supercell's settings. Unless it is said below, a deep level stays put while those edges move, so its depth changes by that edge's shift.", "The defect's levels aren't settled, since at a charge of +2 a run didn't finish or didn't settle.", "The study goes on without counting those runs of the defect, so none of the numbers below is settled. As the Fermi level rises through the gap, the defect's charge goes from +2 to +1, then 0, then −2, then −3. (+2/+1) lies 0.70 eV above the valence-band top and 5.07 eV below the conduction-band bottom. (+1/0) lies 1.25 eV above the valence-band top and 4.52 eV below the conduction-band bottom. (0/−2) isn't settled: it comes out 1.35 eV above the valence-band top and 4.42 eV below the conduction-band bottom, but would move towards the trapped hole's level by as much as that one is too deep, divided by its change of charge. The crossing (0/−3) doesn't depend on that, and lies 1.71 eV above the valence-band top. (−2/−3) lies 2.42 eV above the valence-band top and 3.36 eV below the conduction-band bottom: its hole traps itself on a single O (one with 2 Y neighbours). That comes from the closed shell's own orbital, counted from the band edge, which avoids the self-interaction that spreads such a carrier. This level moves with that edge, so HSE06's shift is no part of its depth.", "At a charge of −3, its 5 nearest O (at first 2.21 to 2.30 Å away) move about 0.35 Å outwards. At a charge of 0, with one unpaired electron and 85% of the atoms' spin on two O, one O atom nearby moves 1.6 Å towards the site, and then has 1 O at 1.37 Å. At a charge of +1, one O atom nearby moves 2.3 Å, into the empty site, and then has 2 O at 1.48 Å. At a charge of +2, with one unpaired electron and 70% of the atoms' spin on two O, one O atom nearby moves 2.3 Å, into the empty site, and then has 2 O at 1.46 Å. At a charge of −2 the defect has the trapped hole. 80% of its orbital is on one O, with 8% on one Y nearby. The O's 2 bonds to Y, of 2.03 to 2.06 Å, lengthen by 0.15 Å.", "Formation energy, not settled: 3.99 eV with the Fermi level in mid-gap (5.58 eV at the valence-band top and −4.67 eV at the conduction-band bottom), under the conditions of growth that favour the defect most, with a chemical potential, counted from the element at 0 K, of −6.48 eV for Y, in equilibrium with Br₂ gas at 1000 K and 1 bar, solid Y₂O₃ from the Materials Project and solid YOBr from the Materials Project. Under the conditions that favour it least, it costs 6.48 eV more. Where the energy is below zero, the defect would form until it had moved the Fermi level.", "At a charge of −2 the defect can capture an electron from the conduction-band bottom, which frees 3.36 eV. Its luminescence isn't settled, since its levels aren't, so these numbers are only for information. The atoms then move, by 3.3 amu^½ Å in mass-weighted distance, and give 0.90 eV to phonons, so the emission peaks at 2.46 eV. Of that relaxation, 0.25 eV is the correction for the cell's size, mostly for the ions' polarisation beyond it. The motion and its forces are only those within the cell. By the forces that set off that motion, the phonons' mean energy is 44 meV, and so the Huang–Rhys factor is 20. That makes the band 0.47 eV wide at half its height in the cold, and 0.56 eV at 300 K. The two states' parabolas cross 1.7 eV up, which is the classical barrier to capture without light. Any error in HSE06's gap passes into these energies.", "At a charge of +2 and +1 at least one starting structure didn't settle, or rearranged the whole cell, and is left out. At a charge of −1 or above, the vacancy's holes can bond the anions around it in many ways. So further starting structures brought those anions together, or moved one towards the empty site. The most promising new structures, if any, were also relaxed in r²SCAN, and count where it finds them clearly lower. A still lower one isn't ruled out.", "These further numbers aren't settled. A state at a charge of +3 isn't counted, since this method can't put a further, loosely held hole on the same footing as the trapped first one. If it is counted, then by r²SCAN's own states, at +3, +2, +1, 0, −1, −2 and −3, without the trapped one, (+3/+2) lies 0.03 eV above the valence-band top."], "on_the_method": {"known_error": "This sort of defect wasn't checked systematically, but donors' levels deeper than 0.1 eV were 0.4 eV from measured ones on average, and anion vacancies' 0.6 eV; formation energies were 0.5 eV off for Schottky and Frenkel pairs, nearly all in halides, and a like calculation of neutral oxygen vacancies was 0.8 eV off."}}, "run_times": {"this_property": ["Our DFT code, r²SCAN single point (16 atoms, 40 k-points): 7 s on 4 vCPUs (Intel Xeon 6975P-C).", "Our DFT code, HSE06 single point with band energies (16 atoms, 24 k-points, bands at 1 k-point): 62 s on 16 vCPUs (AMD EPYC).", "Our DFT code, r²SCAN single point with band energies (16 atoms, 96 k-points, bands at 4 k-points): 12 s on 4 vCPUs (AMD EPYC).", "Our DFT code, r²SCAN DFPT Γ-point phonons, permittivity and Born charges with their ground state (16 atoms, 40 k-points, further k-points of its own for the field's response): 46 s on 16 vCPUs (AMD EPYC).", "pydefect, finite-size charge corrections, 69 runs: 2 to 4 s each on 4 vCPUs, summing to 3.0 min.", "Its runs, timed or not, include those on the perfect crystal, and any on an element, but not those behind its hull of competing phases."]}}